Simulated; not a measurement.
{"formula": "Mn2PdAl3", "space_group": "P4/mmm", "property": "relaxed structure and formation energy", "method": {"name": "r²SCAN", "program": "dft", "known_error": "On magnetic metals in our tests, it missed measured formation enthalpies by 0.08 eV per atom and volumes by 2% on average. Its competing phases and elements may have used any of our builds. Put on one zero, their energies agreed within 0.13 meV per atom in nine of ten, but about one magnetic run in fifty ended in another state."}, "notes": ["The hull is built from a list of measured and predicted phases of these elements, in the same method. Most of those were relaxed by a learned potential and then loosely by DFT, which in a few left the potential's cell as it was.", "In our tests the cohesive energies of 22 transition metals missed by 0.4 eV per atom on average, and a compound carries its elements' errors in proportion.", "The states at the Fermi level are averaged over about 0.1 eV.", "A label such as Al1 counts that element's sites, in the structure's order.", "The formation energy is relative to antiferromagnetic δ-Mn (lower in r²SCAN than its usual form), fcc Pd (ferromagnetic in r²SCAN, unlike the real metal; the moments lower that metal by about 10 meV per Pd atom) and fcc Al.", "Our list of phases has no other structure of this formula, so none was compared.", "r²SCAN can give a metal moments that are too large, or that the real one lacks, and can choose the wrong order.", "r²SCAN's large moments on Mn made several metals' volumes over 5% too large in our tests."], "caution": "Some of these results are doubtful; see the notes after them.", "structure": {"cell": {"a": 2.838, "c": 10.397}, "sites": [["Mn", "2g", 0, 0, 0.3316], ["Pd", "1a", 0, 0, 0], ["Al", "1d", 0.5, 0.5, 0.5], ["Al", "2h", 0.5, 0.5, 0.1665]], "relaxed_in": "r²SCAN", "before_relaxation": {"source": "a calculated one from the Alexandria database", "space_group": "P4/mmm", "cell": {"a": 2.996, "c": 8.836}, "sites": [["Mn", "2g", 0, 0, 0.3421], ["Pd", "1a", 0, 0, 0], ["Al", "1d", 0.5, 0.5, 0.5], ["Al", "2h", 0.5, 0.5, 0.1823]]}}, "values": {"formation_energy_eV_per_atom": -0.499, "energy_above_hull_meV_per_atom": 26, "cohesive_energy_eV_per_atom": 4.05, "band_gap_eV": 0.0, "states_at_fermi_level_per_eV_per_atom": 0.4, "unenhanced_sommerfeld_coefficient_mJ_per_K2_per_mol_of_atoms": 0.95, "density_g_per_cm3": 5.89, "volume_Å3_per_atom": 13.96, "magnetic_order": "antiferromagnetic", "kind_of_order_is_decided_in_this_method": true, "net_moment_μB_per_formula_unit": 0.0, "dimensions_of_bonding": 3, "is_polar": false, "nearest_neighbours_Å": {"Mn–Al": 2.64, "Pd–Al": 2.65}, "neighbours": {"Mn": "8 Al (4 at 2.64 and 4 at 2.66 Å) and 4 Mn at 2.84 Å [cuboctahedron]", "Pd": "8 Al at 2.65 Å and 4 Pd at 2.84 Å [cuboctahedron]", "Al1": "8 Mn at 2.66 Å and 4 Al at 2.84 Å [cuboctahedron]", "Al2": "4 Mn at 2.64 Å, 4 Pd at 2.65 Å and 4 Al at 2.84 Å [cuboctahedron]"}, "shortest_distances_of_other_pairs_Å": {"Mn–Pd": 3.45}, "lowest_mixture_of_other_formulas": [{"formula": "MnAl", "space_group": "P4/mmm", "share_of_atoms": 0.667, "formation_energy_eV_per_atom": -0.324, "structure_is_from": "the Materials Project"}, {"formula": "PdAl", "space_group": "P2_13", "share_of_atoms": 0.333, "formation_energy_eV_per_atom": -0.926, "structure_is_from": "the Materials Project"}], "energy_above_that_mixture_meV_per_atom": 26}, "notes_on_the_results": {"notes": ["DFT reaches this structure both by itself and after a learned potential has taken the relaxation's first steps. No distortion of lower symmetry was looked for, except any that an order of spins or orbitals brings, so the crystal may be unstable against one.", "The crystal's relaxation moved far from the starting structure."]}, "run_times": {"relaxation_and_ground_state": ["The learned potential PET-OMat, first guess at the structure, which DFT may not use (6 atoms): 7 s on 4 vCPUs (AMD EPYC).", "r²SCAN single point, 22 runs: from 7 s (6 atoms, 392 k-points, light settings) to 38 s (12 atoms, 200 k-points, spin-polarised, light settings) on 4 vCPUs, summing to 6.5 min.", "r²SCAN single point (12 atoms, 576 k-points, spin-polarised): 10 s on 16 vCPUs (Intel Xeon).", "r²SCAN relaxation, 4 runs (spin-polarised): from 11 s (12 atoms, 242 k-points, 6 steps) to 20 s (12 atoms, 256 k-points, 8 steps) on 16 vCPUs (Intel Xeon), summing to 59 s.", "r²SCAN relaxation, 2 runs (6 atoms, spin-polarised): 27 s (196 k-points, 7 steps) and 34 s (243 k-points, 10 steps) on 4 vCPUs (Intel Xeon).", "r²SCAN single point with band energies (12 atoms, 576 k-points, bands at 155 k-points, spin-polarised): 24 s on 16 vCPUs (Intel Xeon).", "Together these used 56 vCPU-minutes."]}}